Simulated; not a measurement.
{"material": "amorphous SiO₂/largely crystalline HfO₂ with an oxide layer of 75% Sr and 25% Mg", "family": "dipole layers between amorphous silica and largely crystalline hafnia", "design": {"dopant": "Mg", "codopant": "Sr", "share": 75}, "added_cations_1e14_per_cm2": {"Mg": 1.81, "Sr": 5.44}, "method": "Learned potentials made this structure. NEP89 quenched the two films, and PET-MAD relaxed them, and then, with every mass set to 25 u, melted the middle of the stack at 5000 K, held it at 3200 K for 4.5 ps, cooled it to 1400 K in 9 ps and then to 100 K, and relaxed it. r²SCAN at 500 eV (PAW, Γ point, dipole correction) then relaxed it for up to 12 steps, towards 0.12 eV/Å. Atoms tagged 0 stayed where the potentials put them, and those tagged 2 moved as one body. The undoped stacks' and crystalline oxides' values were calculated beforehand in the DFT code, with the same PAW files. A threshold shift is the vacuum step of a blank, which is the same stack with a layer of HfO₂, less this stack's.", "check_against_measurements": "This method missed its check: for six elements, differences between mean shifts were 0.32 V off, where 0.25 was allowed and predicting no change gives 0.44. That supports a large change's direction, and not its size. The other quantities are unchecked. Measured with Sr alone, in other stacks: the most negative of five caps of unknown dose (Kirsch et al., Applied Physics Letters, 2008), whose shifts were 0.25 to 0.6 V in size (Sivasubramani et al., VLSI Symposium 2007).", "limits": "There is no silicon channel, gate metal or fixed charge, and the layer was put at the interface by hand. The potentials have no explicit long-range electrostatics. PET-MAD's energies favour large dipoles more than r²SCAN's do, so it probably exaggerates differences between layers. The slab's free faces can set its gap. The melt's height is fixed by an assumed volume for each oxide, which the added thickness mostly repeats.", "note": "This is one small glass. Its step scatters from glass to glass by 0.6 to 1.2 V, depending on the layer, so only the mean of many is a prediction. A state's shares are as the DFT code divides it among the atoms, and another division would give other shares.", "zero_of_the_shifts": "The blank only adds HfO₂ to HfO₂, which should shift nothing, yet its vacuum step lies 0.26 ± 0.05 V from that of the stack with no layer, for an unknown cause. So the zero of these shifts is unsure by about that much, and those from the blank were mostly more negative than the measured ones.", "threshold_shift_of_all_cells_V": {"mean": -1.016, "standard_error": 0.078, "cells": 127, "mean_from_the_stack_with_no_layer": -0.744}, "r2SCAN": {"vacuum_step_hafnia_less_silica_eV": 0.31, "slab_gap_eV": 3.631, "highest_filled_state_shares": {"O": 0.94, "Si": 0.0, "Hf": 0.05, "Sr": 0.0, "Mg": 0.0}, "lowest_empty_state_shares": {"O": 0.56, "Si": 0.12, "Hf": 0.08, "Sr": 0.23, "Mg": 0.01}, "threshold_shift_V": -1.278, "largest_force_left_eV_per_angstrom": 0.069, "dopants": {"Mg": {"effective_coordination_number": 4.72, "oxygen_bond_angstrom": 2.091, "share_of_its_oxygens_on_Si": 0.62, "share_of_its_oxygens_on_Hf": 0.5}, "Sr": {"effective_coordination_number": 5.11, "oxygen_bond_angstrom": 2.532, "share_of_its_oxygens_on_Si": 0.44, "share_of_its_oxygens_on_Hf": 0.64}}, "Si_O_Si_bridges": 42, "oxygens_on_one_Si": 12, "O_O_bonds": 0}, "structure_from_the_learned_potentials": {"cell_angstrom": [10.5, 10.5, 29.0], "elements": "O O O Si O O Si O O Si Si Si O O Si Si O Si O Si O Si Si Si O O Si O Si O O O Si Si O O Si O O Si O O Si O O O O O O O O O O Si O Si Si O O Si O O O O O O O O Si O O O O Hf Hf O O O O O O O O Hf Hf O O Hf O O O Hf O O O O Hf Hf O O O O Hf O Hf O O O Hf O Hf Hf O O O O O Hf Hf Hf O O O Hf Hf O O Hf O Hf O O O Hf O Hf O O O O Hf O Hf O O Sr O Mg Sr Sr O O O O Sr O Sr Mg O Sr", "tags": "0110111100111100010000100000110111010111101111010000110011100111100010102121122122212112121111111122221112222122121112211221221112222211211222111111111111111111", "positions_angstrom": [[9.99, 1.163, 5.507], [6.768, 1.374, 10.938], [4.028, 8.478, 13.164], [6.334, 0.602, 7.297], [10.383, 8.473, 9.436], [1.61, 5.672, 15.805], [7.299, 2.83, 11.552], [0.725, 8.919, 11.706], [8.33, 4.993, 8.0], [7.31, 4.896, 9.264], [10.456, 1.58, 9.375], [4.096, 8.513, 9.931], [7.731, 9.198, 10.603], [0.348, 2.725, 10.494], [10.016, 8.405, 7.888], [2.273, 7.023, 7.117], [2.165, 5.665, 6.219], [7.598, 7.639, 11.074], [5.89, 4.426, 8.583], [10.462, 2.546, 6.296], [2.137, 4.033, 8.288], [7.879, 7.685, 6.074], [5.774, 4.558, 13.423], [8.198, 4.75, 6.383], [9.816, 9.944, 7.387], [5.176, 10.099, 6.745], [4.969, 8.501, 6.967], [7.59, 0.715, 6.279], [7.157, 7.532, 16.418], [7.317, 6.385, 10.031], [8.616, 7.689, 7.511], [7.864, 3.763, 10.297], [0.572, 4.282, 11.009], [10.043, 8.401, 12.738], [2.608, 6.528, 8.642], [10.471, 4.476, 12.428], [9.007, 10.452, 6.062], [7.287, 4.872, 13.844], [2.294, 4.495, 10.839], [7.608, 0.242, 10.111], [2.552, 0.363, 12.265], [3.49, 7.952, 6.523], [4.858, 7.309, 12.34], [8.963, 7.351, 11.923], [9.062, 0.958, 9.934], [6.184, 8.845, 16.5], [8.546, 9.016, 5.31], [4.767, 3.6, 14.218], [6.987, 0.029, 8.662], [0.841, 7.789, 7.166], [8.214, 6.169, 5.54], [1.482, 3.083, 5.936], [4.208, 7.155, 10.853], [3.945, 10.07, 12.501], [6.249, 7.796, 6.229], [5.566, 3.624, 7.184], [1.967, 5.222, 9.362], [6.419, 7.655, 12.178], [0.997, 0.38, 9.714], [2.477, 4.132, 6.704], [10.492, 2.224, 7.879], [5.934, 3.706, 11.95], [4.598, 9.707, 10.95], [2.536, 8.869, 9.649], [4.813, 5.934, 13.204], [5.664, 2.043, 7.497], [4.088, 3.887, 6.556], [4.992, 8.235, 8.556], [1.076, 9.311, 10.18], [6.736, 4.058, 6.136], [0.371, 5.359, 9.769], [9.41, 3.754, 5.953], [3.61, 0.365, 21.676], [9.228, 0.293, 19.607], [2.198, 5.622, 22.161], [5.534, 3.592, 17.964], [2.367, 9.131, 20.022], [8.818, 2.123, 23.641], [8.82, 9.119, 23.642], [7.558, 7.43, 18.066], [1.082, 0.372, 21.876], [6.334, 3.873, 21.876], [0.761, 9.123, 23.688], [0.686, 3.836, 15.972], [10.114, 0.371, 23.268], [7.794, 2.086, 19.93], [0.782, 8.812, 16.004], [2.199, 9.122, 22.161], [7.222, 2.054, 15.989], [8.819, 5.623, 23.643], [7.958, 0.259, 17.983], [9.384, 3.811, 19.593], [10.395, 1.992, 19.806], [7.711, 9.186, 20.055], [7.592, 5.643, 19.986], [2.371, 5.81, 20.092], [3.494, 7.325, 19.571], [6.974, 2.187, 17.958], [8.862, 7.366, 21.683], [3.568, 9.119, 23.634], [8.862, 0.367, 21.685], [0.76, 2.123, 23.689], [1.13, 8.952, 17.989], [8.109, 3.928, 18.009], [10.478, 6.954, 15.806], [6.334, 0.374, 21.875], [3.609, 3.869, 21.678], [1.081, 3.872, 21.873], [4.862, 7.372, 23.263], [10.163, 5.565, 19.881], [7.45, 9.123, 22.169], [2.197, 2.123, 22.16], [4.912, 8.956, 19.578], [6.008, 2.122, 23.689], [4.884, 6.062, 18.93], [2.304, 2.665, 16.642], [0.25, 3.584, 17.888], [4.861, 0.371, 23.261], [10.114, 3.871, 23.267], [1.314, 1.777, 18.219], [2.597, 1.904, 19.838], [1.084, 7.371, 21.875], [6.335, 7.373, 21.878], [6.568, 5.347, 18.23], [4.862, 3.871, 23.262], [6.009, 5.621, 23.69], [9.599, 5.02, 15.298], [6.476, 9.419, 18.471], [2.762, 7.747, 17.755], [7.449, 2.123, 22.168], [3.567, 2.12, 23.631], [3.569, 5.623, 23.633], [0.762, 5.621, 23.688], [10.114, 7.371, 23.267], [4.814, 0.585, 13.385], [9.168, 7.21, 19.555], [3.611, 7.367, 21.676], [5.39, 0.751, 18.391], [10.238, 9.011, 19.632], [8.859, 3.87, 21.685], [7.449, 5.622, 22.17], [6.008, 9.124, 23.689], [3.707, 0.149, 19.534], [8.482, 7.746, 15.57], [8.294, 2.545, 12.755], [3.695, 6.954, 15.68], [9.449, 9.735, 13.374], [9.186, 5.659, 13.379], [9.119, 10.472, 15.727], [3.803, 2.522, 12.067], [6.243, 6.194, 16.319], [0.018, 0.31, 17.828], [10.21, 2.33, 15.009], [0.048, 7.244, 13.745], [4.635, 1.679, 15.607], [10.32, 7.254, 17.817], [3.508, 4.034, 19.167], [8.316, 3.257, 14.742], [2.588, 0.115, 17.882], [0.0, 1.325, 12.765]]}, "structure_after_r2SCAN": {"cell_angstrom": [10.5, 10.5, 29.0], "elements": "O O O Si O O Si O O Si Si Si O O Si Si O Si O Si O Si Si Si O O Si O Si O O O Si Si O O Si O O Si O O Si O O O O O O O O O O Si O Si Si O O Si O O O O O O O O Si O O O O Hf Hf O O O O O O O O Hf Hf O O Hf O O O Hf O O O O Hf Hf O O O O Hf O Hf O O O Hf O Hf Hf O O O O O Hf Hf Hf O O O Hf Hf O O Hf O Hf O O O Hf O Hf O O O O Hf O Hf O O Sr O Mg Sr Sr O O O O Sr O Sr Mg O Sr", "tags": "0110111100111100010000100000110111010111101111010000110011100111100010102121122122212112121111111122221112222122121112211221221112222211211222111111111111111111", "positions_angstrom": [[9.99, 1.163, 5.507], [6.792, 1.34, 10.906], [4.131, 8.54, 13.11], [6.334, 0.602, 7.297], [10.41, 8.472, 9.423], [1.839, 5.396, 15.596], [7.33, 2.777, 11.533], [0.896, 8.808, 11.636], [8.33, 4.993, 8.0], [7.31, 4.896, 9.264], [10.484, 1.561, 9.361], [4.135, 8.529, 9.931], [7.81, 9.173, 10.554], [0.399, 2.704, 10.455], [10.016, 8.405, 7.888], [2.273, 7.023, 7.117], [2.165, 5.665, 6.219], [7.668, 7.625, 11.054], [5.89, 4.426, 8.583], [10.462, 2.546, 6.296], [2.137, 4.033, 8.288], [7.879, 7.685, 6.074], [5.9, 4.551, 13.406], [8.198, 4.75, 6.383], [9.816, 9.944, 7.387], [5.176, 10.099, 6.745], [4.969, 8.501, 6.967], [7.59, 0.715, 6.279], [7.449, 7.219, 16.21], [7.319, 6.376, 10.019], [8.616, 7.689, 7.511], [7.852, 3.749, 10.284], [0.594, 4.254, 10.995], [10.198, 8.265, 12.637], [2.608, 6.528, 8.642], [10.51, 4.394, 12.42], [9.007, 10.452, 6.062], [7.445, 4.81, 13.698], [2.31, 4.505, 10.826], [7.64, 0.217, 10.097], [2.608, 0.386, 12.231], [3.49, 7.952, 6.523], [4.94, 7.346, 12.337], [9.056, 7.288, 11.835], [9.092, 0.942, 9.902], [6.443, 8.5, 16.296], [8.546, 9.016, 5.31], [4.892, 3.702, 14.322], [6.987, 0.029, 8.662], [0.841, 7.789, 7.166], [8.214, 6.169, 5.54], [1.482, 3.083, 5.936], [4.262, 7.18, 10.856], [4.017, 10.108, 12.456], [6.249, 7.796, 6.229], [5.566, 3.624, 7.184], [1.966, 5.222, 9.36], [6.504, 7.692, 12.161], [1.025, 0.36, 9.69], [2.477, 4.132, 6.704], [10.492, 2.224, 7.879], [5.957, 3.62, 11.981], [4.638, 9.749, 10.896], [2.597, 8.886, 9.553], [4.954, 5.941, 13.165], [5.664, 2.043, 7.497], [4.088, 3.887, 6.556], [4.992, 8.235, 8.556], [1.146, 9.284, 10.126], [6.736, 4.058, 6.136], [0.37, 5.338, 9.76], [9.41, 3.754, 5.953], [3.872, 0.066, 21.474], [9.468, 0.022, 19.419], [2.459, 5.323, 21.959], [5.779, 3.297, 17.765], [2.623, 8.838, 19.812], [9.08, 1.824, 23.438], [9.082, 8.82, 23.44], [7.84, 7.135, 17.854], [1.344, 0.073, 21.674], [6.595, 3.574, 21.674], [1.022, 8.824, 23.486], [0.87, 3.616, 15.838], [10.376, 0.072, 23.066], [8.044, 1.789, 19.736], [0.944, 8.639, 15.845], [2.46, 8.822, 21.959], [7.455, 1.814, 15.809], [9.081, 5.324, 23.441], [8.188, -0.029, 17.783], [9.629, 3.528, 19.415], [10.647, 1.715, 19.649], [7.953, 8.883, 19.838], [7.796, 5.37, 19.782], [2.654, 5.505, 19.881], [3.731, 7.04, 19.345], [7.224, 1.894, 17.776], [9.123, 7.067, 21.481], [3.83, 8.82, 23.432], [9.124, 0.068, 21.483], [1.022, 1.824, 23.487], [1.362, 8.721, 17.81], [8.354, 3.63, 17.819], [10.775, 6.744, 15.636], [6.596, 0.075, 21.673], [3.871, 3.57, 21.476], [1.343, 3.573, 21.671], [5.124, 7.073, 23.061], [10.386, 5.294, 19.688], [7.712, 8.824, 21.966], [2.458, 1.824, 21.958], [5.154, 8.651, 19.342], [6.27, 1.823, 23.487], [5.043, 5.817, 18.439], [2.53, 2.46, 16.482], [0.478, 3.324, 17.748], [5.123, 0.072, 23.059], [10.376, 3.572, 23.065], [1.552, 1.528, 18.06], [2.85, 1.617, 19.66], [1.345, 7.072, 21.673], [6.597, 7.074, 21.676], [6.835, 5.052, 18.023], [5.124, 3.572, 23.06], [6.27, 5.322, 23.488], [9.792, 4.818, 15.209], [6.723, 9.114, 18.25], [2.944, 7.47, 17.557], [7.71, 1.824, 21.966], [3.829, 1.821, 23.429], [3.83, 5.324, 23.43], [1.023, 5.322, 23.485], [10.376, 7.072, 23.065], [4.879, 0.659, 13.303], [9.421, 6.948, 19.36], [3.873, 7.068, 21.474], [5.631, 0.465, 18.202], [10.49, 8.749, 19.45], [9.121, 3.571, 21.483], [7.711, 5.324, 21.968], [6.27, 8.825, 23.487], [3.959, -0.142, 19.339], [8.746, 7.451, 15.325], [8.381, 2.442, 12.668], [4.083, 6.281, 15.801], [9.585, 9.598, 13.249], [9.263, 5.604, 13.371], [9.335, 10.262, 15.575], [3.767, 2.598, 12.184], [6.613, 5.834, 16.105], [0.243, 0.082, 17.663], [10.41, 2.132, 14.846], [0.248, 7.082, 13.577], [4.802, 1.588, 15.577], [10.577, 6.995, 17.631], [3.808, 3.723, 19.035], [8.52, 3.101, 14.622], [2.824, -0.13, 17.696], [0.117, 1.181, 12.629]]}, "run_times": ["melt and quench of 2 cells with the learned potential PET-MAD, 64 runs (160 atoms): 2,063 to 6,401 s each on 4 vCPUs (AMD EPYC, Intel Xeon).", "r²SCAN relaxation, 127 runs (160 atoms): 87 to 799 s each on 16 vCPUs (AMD EPYC, Intel Xeon).", "HSE06 single point, 4 runs (160 atoms): 402 to 529 s each on 16 vCPUs (AMD EPYC)."]}